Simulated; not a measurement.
{"formula": "Hg3SiS2F6", "space_group": "P-3m1", "property": "electronic permittivity and Born charges", "method": {"name": "HSE06 perturbation theory, with the ions held, on the structure from r²SCAN+rVV10", "program": "dft", "known_error": "In our tests of HSE06 on 19 crystals without moments, the electronic permittivity was typically 2% from the measured one, and at worst 35% too low."}, "notes": ["The indices and the reflectance, at normal incidence, hold well below the gap and above the vibrations, and the polarisability is by Clausius and Mossotti's relation. A single permittivity is a mean over directions, and the single index and the reflectance follow from the mean electronic permittivity. The principal indices are listed lowest first, and the birefringence is their spread.", "Tensors have x along a and y in the plane of a and b, and a Born tensor is that of the atom at its site's listed position, with a row for each direction of the field.", "The values leave out spin–orbit coupling.", "The remaining notes are on the crystal's structure and ground state.", "The gap of a halide in r²SCAN+rVV10 is typically 25 to 35% too narrow, by our tests."], "caution": "Some of these results are doubtful; see the notes after them.", "values": {"electronic_permittivity": 3.59, "refractive_index": 1.9, "principal_refractive_indices": [1.694, 1.988, 1.988], "birefringence": 0.294, "reflectance_below_the_gap": 0.096, "electronic_polarisability_Å3_per_formula_unit": 22.5, "electronic_permittivity_tensor": [[3.95, 0, 0], [0, 3.95, 0], [0, 0, 2.87]], "born_charges_e": [{"site": "Hg", "mean": 1.56, "tensor": [[1.3, 0, 0], [0, 2.38, -0.7], [0, -0.27, 0.99]]}, {"site": "Si", "mean": 4.46, "tensor": [[4.6, 0, 0], [0, 4.6, 0], [0, 0, 4.18]]}, {"site": "S", "mean": -0.67, "tensor": [[-0.78, 0, 0], [0, -0.78, 0], [0, 0, -0.45]]}, {"site": "F", "mean": -1.3, "tensor": [[-1.65, 0.38, 0.47], [0.38, -1.21, -0.27], [0.47, -0.27, -1.04]]}]}, "structure": {"cell": {"a": 7.291, "c": 4.421}, "sites": [["Hg", "3e", 0.5, 0, 0], ["Si", "1b", 0, 0, 0.5], ["S", "2d", "1/3", "2/3", 0.241], ["F", "6i", 0.1104, 0.8896, 0.282]], "relaxed_in": "r²SCAN+rVV10", "starting_structure": "a calculated one from the Materials Project"}, "ground_state": {"method": "r²SCAN+rVV10", "program": "dft", "energy_above_hull_meV_per_atom": 53, "magnetic_order": "none"}, "notes_on_the_results": {"notes": ["The structure's stability wasn't tested in HSE06. In r²SCAN+rVV10 a vibration at Γ is imaginary, at 33i cm⁻¹.", "The remaining notes are on the crystal's structure and ground state.", "The crystal lies 53 meV per atom above another structure of this formula, one from Alexandria in space group C2/m."]}, "run_times": {"this_property": ["HSE06 single point (12 atoms, 16 k-points): 7 s on 16 vCPUs (AMD EPYC).", "HSE06 DFPT permittivity and Born charges with their ground state (12 atoms, 16 k-points, further k-points of its own for the field's response): 62 s on 16 vCPUs (AMD EPYC).", "Together these used 18 vCPU-minutes."]}}